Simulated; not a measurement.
{"material": "Ir(111) on ZrO₂-ended BaZrO₃(001) (cubic perovskite structure)", "family": "metal films on oxides and halides", "design": {"metal": "Ir(111)", "substrate": "BaZrO3(001):ZrO2"}, "interface": "Ir(111) on ZrO₂-ended BaZrO₃(001) (cubic perovskite structure)", "metal_structure": "fcc", "model": "A clean film on a clean face, at 0 K. It is strained to a common cell with at least six of its atoms to a layer, and never to a smaller one or a multiple of that, even where the two lattices match, so it usually meets the face at many different sites. The work of adhesion is the work to part them, or twice the metal's surface energy if that is less. The contact angle follows from it by the Young–Dupré equation.", "method": "r²SCAN+rVV10 with PAW at 450 eV, in the DFT code. The learned potential PET-MAD searched for the face's reconstruction and the film's placing, and DFT relaxed the lowest that it found, with the ceramic's lower half held and the film's outer layers rigid. There is no dipole correction. Each material's crystal and surface energy, and an insulator's band edges, were calculated once beforehand, and aren't among this design's timed runs.", "check_against_measurements": {"summary": "The work of adhesion was compared with published wetting, mostly read at second hand (Harding 1970, Ogino 1973, Li 1992, Gladkikh 2015, and others). Nearly all is of liquid drops, whose works were divided by 0.78, the median ratio of the liquids' measured tensions to the calculated surface energies. On 46 pairs, changes were 0.73 J/m² off, against 0.84 for predicting none, but changes of substrate alone were no better than predicting none, and Fe, Co and Ni on silica came out about 1 J/m² too low. So the least change is supported only for a change of metal. A single contact angle, fitted to all pairs, does better, at 0.60. Pairs that reacted in the laboratory were left out, though some are allowed here, such as Ti on MgO. The angle was not scored, and the height and the barrier are unchecked. Three pairs that were found later, on Y₂O₃ and BaTiO₃, were missed by 0.4 to 0.6 J/m², and leave those figures nearly as they are. Only 16 of the listed crystals were compared, so the rest are unchecked, as are films of Sb, Bi and compounds.", "properties": {"work of adhesion": {"bar": "missed, with an error in a change of 0.73 J/m² where at most 0.45 was allowed, and 73% of signs right where 80% were needed", "least_change_taken_as_resolved": "0.8 J/m²"}}, "failed": {"a work of adhesion's change between two substrates": "an error in a change of 0.68 J/m², against a bar of 0.45 and 0.60 for predicting no change"}}, "work_of_adhesion_J_per_m2": 1.32, "work_to_part_J_per_m2": 1.32, "work_to_part_before_sides_relax_J_per_m2": 2.05, "work_to_part_by_PET_MAD_J_per_m2": 0.89, "given_back_as_sides_relax_J_per_m2": {"film": 0.18, "ceramic": 0.55}, "contact_angle_degrees": 123, "metal_surface_energy_J_per_m2": 2.91, "ceramic_surface_energy_mean_of_both_faces_J_per_m2": 1.36, "first_layer_above_highest_ceramic_atom_angstrom": 2.26, "first_layer_to_nearest_ceramic_atom": {"Ir–Ba": {"least_angstrom": 4.66, "mean_angstrom": 4.97, "film_atoms": 17, "film_atoms_near_the_least": 11, "near_means_within_angstrom": 0.35}, "Ir–O": {"least_angstrom": 2.12, "mean_angstrom": 2.95, "film_atoms": 17, "film_atoms_near_the_least": 5, "near_means_within_angstrom": 0.35}, "Ir–Zr": {"least_angstrom": 2.77, "mean_angstrom": 3.15, "film_atoms": 17, "film_atoms_near_the_least": 8, "near_means_within_angstrom": 0.35}}, "in_the_top_angstrom_of_a_cell_of_the_bare_face": "2 O and 1 Zr", "area_angstrom2": 105.5, "film_principal_strains": [0.018, -0.0424], "angle_as_laid_between_film_shortest_in_plane_bond_and_face_shortest_repeat_degrees": 10.3, "k_mesh": [3, 2, 1], "electron_barrier_with_HSE06_edges_eV": 2.29, "ceramic_HSE06_gap_on_its_mesh_eV": 4.71, "barrier_range_over_the_middle_atoms_eV": 0.64, "barrier_definition": "The bulk's HSE06 conduction edge, lined up on the electrostatic potential at the slab's middle atoms, less the slab's r²SCAN+rVV10 Fermi level. The range is the span of those atoms' line-ups. That span is between single sites of a thin, relaxed slab, and isn't the mean's error. In 173 test designs the innermost atoms alone moved the mean by at most about 0.25 eV.", "bulk_HSE06_and_r2SCAN_edges_seconds_on_16_CPUs": 10, "structure_relaxed_by_PET_MAD": {"cell_angstrom": [[4.193, 8.387, 0.0], [-8.387, 8.387, 0.0], [0.0, 0.0, 26.542]], "elements": ["Ba", "Ba", "Ba", "Ba", "Ba", "Ba", "O", "O", "O", "O", "O", "O", "Zr", "Zr", "Zr", "Zr", "Zr", "Zr", "O", "O", "O", "O", "O", "O", "O", "O", "O", "O", "O", "O", "Ba", "Ba", "Ba", "Ba", "Ba", "Ba", "O", "O", "O", "O", "O", "O", "Zr", "Zr", "Zr", "Zr", "Zr", "Zr", "O", "O", "O", "O", "O", "O", "O", "O", "O", "O", "O", "O", "Ir", "Ir", "Ir", "Ir", "Ir", "Ir", "Ir", "Ir", "Ir", "Ir", "Ir", "Ir", "Ir", "Ir", "Ir", "Ir", "Ir", "Ir", "Ir", "Ir", "Ir", "Ir", "Ir", "Ir", "Ir", "Ir", "Ir", "Ir", "Ir", "Ir", "Ir", "Ir", "Ir", "Ir", "Ir", "Ir", "Ir", "Ir", "Ir", "Ir", "Ir", "Ir", "Ir", "Ir", "Ir", "Ir", "Ir", "Ir", "Ir", "Ir", "Ir", "Ir", "Ir", "Ir", "Ir", "Ir", "Ir", "Ir", "Ir", "Ir", "Ir", "Ir", "Ir", "Ir", "Ir", "Ir", "Ir", "Ir"], "positions_angstrom": [[-0.001, 12.576, 5.616], [-4.195, 8.383, 5.616], [-4.195, 12.576, 5.616], [-4.195, 16.77, 5.616], [-0.001, 4.19, 5.616], [-0.001, 8.383, 5.616], [-2.095, 6.294, 5.5], [-2.095, 10.487, 5.5], [-6.288, 6.294, 5.5], [-6.288, 10.487, 5.5], [2.098, 6.294, 5.5], [-2.095, 2.1, 5.5], [-2.097, 6.29, 7.541], [-2.097, 10.483, 7.541], [-6.29, 6.29, 7.541], [-6.29, 10.483, 7.541], [2.097, 6.29, 7.541], [-2.097, 2.097, 7.541], [-4.193, 6.29, 7.541], [-4.193, 10.483, 7.541], [-4.193, 14.676, 7.541], [-0.0, 2.097, 7.541], [-0.0, 6.29, 7.541], [0.0, 10.483, 7.541], [-2.097, 4.193, 7.541], [-2.097, 8.387, 7.541], [-2.097, 12.58, 7.541], [-6.29, 8.387, 7.541], [2.097, 4.193, 7.541], [2.097, 8.387, 7.541], [-4.175, 4.185, 9.749], [-4.188, 8.393, 9.762], [-4.21, 12.588, 9.758], [-0.038, 0.002, 9.688], [0.003, 4.197, 9.699], [0.036, 8.386, 9.695], [-2.264, 6.398, 9.741], [-2.232, 10.486, 9.796], [-6.147, 6.316, 9.798], [-6.121, 10.383, 9.743], [2.107, 6.305, 9.642], [-2.106, 2.084, 9.641], [-2.038, 6.195, 11.782], [-2.043, 10.473, 11.848], [-6.337, 6.325, 11.846], [-6.348, 10.58, 11.783], [2.091, 6.323, 11.704], [-2.091, 2.069, 11.7], [-4.222, 6.153, 12.108], [-4.158, 10.667, 12.082], [-4.18, 14.709, 11.496], [0.021, 2.045, 11.485], [-0.019, 6.344, 11.48], [-0.01, 10.455, 11.494], [-2.089, 4.17, 11.472], [-2.353, 8.35, 12.009], [-2.083, 12.6, 12.029], [-6.008, 8.445, 12.032], [2.081, 4.223, 11.479], [2.098, 8.388, 11.471], [-5.047, 20.045, 14.475], [-5.985, 22.493, 14.522], [1.477, 16.59, 14.104], [-0.268, 14.578, 14.244], [-1.423, 17.021, 14.136], [-2.364, 19.546, 14.521], [-3.319, 21.992, 14.478], [-4.266, 24.468, 14.47], [-5.23, 26.944, 14.5], [0.296, 19.038, 14.217], [-0.605, 21.504, 14.454], [-1.596, 23.976, 14.491], [-6.762, 18.052, 14.497], [-7.709, 20.495, 14.46], [2.114, 20.998, 14.171], [-3.133, 15.086, 14.499], [-4.081, 17.551, 14.472], [-5.284, 18.524, 16.666], [-6.286, 20.992, 16.675], [-7.298, 23.477, 16.592], [-0.633, 13.102, 16.552], [-1.562, 15.554, 16.562], [-2.542, 18.014, 16.635], [-3.556, 20.495, 16.693], [-4.553, 22.967, 16.677], [-5.566, 25.427, 16.627], [0.128, 17.519, 16.438], [-0.821, 19.987, 16.638], [-1.822, 22.468, 16.655], [-2.828, 24.93, 16.689], [-8.006, 19.024, 16.682], [1.832, 19.504, 16.555], [0.899, 21.959, 16.627], [-4.289, 16.07, 16.69], [-5.534, 17.014, 18.829], [-6.521, 19.48, 18.829], [-7.508, 21.947, 18.829], [-0.848, 11.587, 18.829], [-1.834, 14.054, 18.829], [-2.821, 16.52, 18.829], [-3.808, 18.987, 18.829], [-4.794, 21.454, 18.829], [-5.781, 23.92, 18.829], [-0.108, 16.027, 18.829], [-1.094, 18.494, 18.829], [-2.081, 20.96, 18.829], [-3.068, 23.427, 18.829], [-4.054, 25.894, 18.829], [1.619, 18.0, 18.829], [0.632, 20.467, 18.829], [-0.354, 22.934, 18.829], [-5.041, 19.974, 21.042], [-6.028, 22.44, 21.042], [1.372, 16.52, 21.042], [-0.354, 14.547, 21.042], [-1.341, 17.014, 21.042], [-2.328, 19.48, 21.042], [-3.314, 21.947, 21.042], [-4.301, 24.414, 21.042], [-5.288, 26.88, 21.042], [0.386, 18.987, 21.042], [-0.601, 21.454, 21.042], [-1.588, 23.92, 21.042], [-6.768, 18.0, 21.042], [-7.754, 20.467, 21.042], [2.112, 20.96, 21.042], [-3.068, 15.04, 21.042], [-4.054, 17.507, 21.042]]}, "structure_relaxed_by_DFT": {"cell_angstrom": [[4.193, 8.387, 0.0], [-8.387, 8.387, 0.0], [0.0, 0.0, 26.542]], "elements": ["Ba", "Ba", "Ba", "Ba", "Ba", "Ba", "O", "O", "O", "O", "O", "O", "Zr", "Zr", "Zr", "Zr", "Zr", "Zr", "O", "O", "O", "O", "O", "O", "O", "O", "O", "O", "O", "O", "Ba", "Ba", "Ba", "Ba", "Ba", "Ba", "O", "O", "O", "O", "O", "O", "Zr", "Zr", "Zr", "Zr", "Zr", "Zr", "O", "O", "O", "O", "O", "O", "O", "O", "O", "O", "O", "O", "Ir", "Ir", "Ir", "Ir", "Ir", "Ir", "Ir", "Ir", "Ir", "Ir", "Ir", "Ir", "Ir", "Ir", "Ir", "Ir", "Ir", "Ir", "Ir", "Ir", "Ir", "Ir", "Ir", "Ir", "Ir", "Ir", "Ir", "Ir", "Ir", "Ir", "Ir", "Ir", "Ir", "Ir", "Ir", "Ir", "Ir", "Ir", "Ir", "Ir", "Ir", "Ir", "Ir", "Ir", "Ir", "Ir", "Ir", "Ir", "Ir", "Ir", "Ir", "Ir", "Ir", "Ir", "Ir", "Ir", "Ir", "Ir", "Ir", "Ir", "Ir", "Ir", "Ir", "Ir", "Ir", "Ir", "Ir", "Ir"], "positions_angstrom": [[-0.001, 12.576, 5.616], [-4.195, 8.383, 5.616], [-4.195, 12.576, 5.616], [-4.195, 16.77, 5.616], [-0.001, 4.19, 5.616], [-0.001, 8.383, 5.616], [-2.095, 6.294, 5.5], [-2.095, 10.487, 5.5], [-6.288, 6.294, 5.5], [-6.288, 10.487, 5.5], [2.098, 6.294, 5.5], [-2.095, 2.1, 5.5], [-2.097, 6.29, 7.541], [-2.097, 10.483, 7.541], [-6.29, 6.29, 7.541], [-6.29, 10.483, 7.541], [2.097, 6.29, 7.541], [-2.097, 2.097, 7.541], [-4.193, 6.29, 7.541], [-4.193, 10.483, 7.541], [-4.193, 14.676, 7.541], [0.0, 2.097, 7.541], [0.0, 6.29, 7.541], [0.0, 10.483, 7.541], [-2.097, 4.193, 7.541], [-2.097, 8.387, 7.541], [-2.097, 12.58, 7.541], [-6.29, 8.387, 7.541], [2.097, 4.193, 7.541], [2.097, 8.387, 7.541], [-4.177, 4.191, 9.727], [-4.191, 8.391, 9.762], [-4.21, 12.584, 9.727], [-0.043, 0.01, 9.661], [-0.0, 4.195, 9.683], [0.04, 8.379, 9.665], [-2.28, 6.421, 9.739], [-2.264, 10.477, 9.795], [-6.118, 6.306, 9.792], [-6.108, 10.361, 9.738], [2.089, 6.306, 9.626], [-2.087, 2.083, 9.627], [-2.035, 6.189, 11.754], [-2.034, 10.458, 11.828], [-6.35, 6.329, 11.823], [-6.355, 10.59, 11.753], [2.098, 6.325, 11.666], [-2.098, 2.061, 11.666], [-4.236, 6.154, 12.12], [-4.145, 10.659, 12.112], [-4.176, 14.711, 11.444], [0.021, 2.041, 11.484], [-0.022, 6.343, 11.476], [-0.016, 10.453, 11.445], [-2.105, 4.167, 11.442], [-2.383, 8.344, 12.063], [-2.089, 12.594, 12.07], [-5.99, 8.449, 12.051], [2.099, 4.223, 11.439], [2.097, 8.386, 11.437], [-5.039, 20.033, 14.438], [-5.98, 22.476, 14.472], [1.46, 16.585, 14.214], [-0.269, 14.563, 14.23], [-1.435, 17.018, 14.19], [-2.372, 19.536, 14.473], [-3.322, 21.977, 14.436], [-4.268, 24.457, 14.43], [-5.192, 26.92, 14.445], [0.278, 19.04, 14.217], [-0.641, 21.503, 14.41], [-1.594, 23.968, 14.443], [-6.759, 18.04, 14.444], [-7.702, 20.49, 14.422], [2.103, 20.996, 14.231], [-3.16, 15.085, 14.449], [-4.091, 17.543, 14.427], [-5.285, 18.514, 16.621], [-6.278, 20.981, 16.637], [-7.286, 23.467, 16.544], [-0.621, 13.093, 16.504], [-1.572, 15.542, 16.526], [-2.551, 18.0, 16.588], [-3.564, 20.484, 16.649], [-4.542, 22.958, 16.638], [-5.551, 25.421, 16.584], [0.126, 17.515, 16.428], [-0.822, 19.978, 16.593], [-1.828, 22.454, 16.609], [-2.826, 24.922, 16.643], [-7.996, 19.018, 16.643], [1.844, 19.495, 16.512], [0.9, 21.946, 16.581], [-4.295, 16.054, 16.649], [-5.531, 17.0, 18.792], [-6.518, 19.466, 18.792], [-7.505, 21.933, 18.792], [-0.845, 11.573, 18.792], [-1.831, 14.04, 18.792], [-2.818, 16.506, 18.792], [-3.805, 18.973, 18.792], [-4.791, 21.44, 18.792], [-5.778, 23.906, 18.792], [-0.105, 16.013, 18.792], [-1.091, 18.48, 18.792], [-2.078, 20.946, 18.792], [-3.065, 23.413, 18.792], [-4.051, 25.88, 18.792], [1.622, 17.986, 18.792], [0.635, 20.453, 18.792], [-0.352, 22.92, 18.792], [-5.038, 19.96, 21.006], [-6.025, 22.426, 21.006], [1.375, 16.506, 21.006], [-0.352, 14.533, 21.006], [-1.338, 17.0, 21.006], [-2.325, 19.466, 21.006], [-3.311, 21.933, 21.006], [-4.298, 24.4, 21.006], [-5.285, 26.866, 21.006], [0.388, 18.973, 21.006], [-0.598, 21.44, 21.006], [-1.585, 23.906, 21.006], [-6.765, 17.986, 21.006], [-7.751, 20.453, 21.006], [2.115, 20.946, 21.006], [-3.065, 15.026, 21.006], [-4.051, 17.493, 21.006]]}, "notes_on_the_results": {"warnings": ["The ceramic's top, from which the height is taken, is at its highest O, and 0.40 Å above the bare face's. Of the atoms in its outer 1 Å, 5 of 12 O have risen by 0.34 to 0.40 Å, 2 of 6 Zr have risen by 0.14 to 0.15 Å and 7 of 12 O have sunk by 0.23 to 0.28 Å. The rest have kept their heights within 0.1 Å."]}, "run_times": ["search of a film's placings with PET-MAD (128 atoms): 98 s on 16 vCPUs (AMD EPYC).", "r²SCAN+rVV10 relaxation of a slab, 5 runs (60 to 128 atoms): 29 to 713 s each on 16 vCPUs (AMD EPYC, Intel Xeon).", "r²SCAN+rVV10 levels of a slab (128 atoms): 162 s on 16 vCPUs (Intel Xeon)."]}